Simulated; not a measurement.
{"formula": "NaAg2AsO4", "space_group": "I-42m", "property": "electric field gradients and quadrupole couplings", "method": {"name": "r²SCAN", "program": "dft", "known_error": "In our tests on 74 crystals, 83 quadrupole couplings of various elements lay typically 10% from the measured ones, and within 25% four times in five, though small ones can be far off."}, "notes": ["The gradients are for atoms at rest. Vzz is the tensor's principal value of largest size. A coupling is the size of eQVzz/h, for the isotope's tabulated quadrupole moment Q (Stone, IAEA, INDC(NDS)-0833, 2021).", "The remaining notes are on the crystal's structure and ground state.", "r²SCAN puts Cu's and Ag's filled d levels too high, so such a compound's gap is typically 0.8 to 1.5 eV too narrow, and can close."], "structure": {"cell": {"a": 4.891, "c": 10.055}, "sites": [["Na", "2a", 0, 0, 0], ["Ag", "4d", 0, 0.5, 0.25], ["As", "2b", 0, 0, 0.5], ["O", "8i", 0.2018, 0.2018, 0.404]], "relaxed_in": "r²SCAN", "starting_structure": "a calculated one, made by putting other elements into a structure from the Materials Project or the Crystallography Open Database and relaxing it with the learned potential PET-OMat"}, "values": {"sites": {"Na": {"Vzz_1e21_V_per_m2": 1.89, "asymmetry": 0.0, "isotope": "23Na", "quadrupole_coupling_size_MHz": 4.75, "highest_NQR_line_MHz": 2.37}, "Ag": {"Vzz_1e21_V_per_m2": -5.89, "asymmetry": 0.0}, "As": {"Vzz_1e21_V_per_m2": 0.047, "asymmetry": 0.0, "Vzz_axis": "along c", "isotope": "75As", "quadrupole_coupling_size_MHz": 0.35, "highest_NQR_line_MHz": 0.175}, "O": {"Vzz_1e21_V_per_m2": 12.4, "asymmetry": 0.14, "isotope": "17O", "quadrupole_coupling_size_MHz": 7.68, "highest_NQR_line_MHz": 2.29}}}, "ground_state": {"method": "r²SCAN", "program": "dft", "energy_above_hull_meV_per_atom": 32, "magnetic_order": "none"}, "notes_on_the_results": {"notes": ["By Löwdin's projections, As's p orbital along the axis of Vzz holds 0.69 electrons, and the two across it 0.68 each on average. These counts move charge from anions to cations, so they compare only between sites with like neighbours, and to about 0.03 electron. In our tests an imbalance of under 0.2 electron followed the gradient poorly."]}, "run_times": {"this_property": ["r²SCAN single point with electric field gradients (8 atoms, 400 k-points): 13 s on 4 vCPUs (Intel Xeon).", "r²SCAN single point (8 atoms, 400 k-points): 23 s on 4 vCPUs (Intel Xeon).", "Together these used 2.4 vCPU-minutes."]}}